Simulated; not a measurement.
{"subject": "A step of wet etching: the Si–O bond of SiF₃–OSi(OH)₃, attacked in water by water, helped by acetic acid, with 3 further water molecules", "context": "The cluster is a free molecule that stands for one site of SiO₂, with no lattice to hold it. The etchant is met in etchants and developers with acetic acid. Clusters and etchants are crossed systematically, so this needn't be a workable etch, and one step's rate isn't a film's etch rate.", "cluster_smiles": "O[Si](O)(O)[O:2][Si:1](F)(F)F", "etchant_smiles": "[OH2:3].CC(O)=O", "numbered_atoms": "1 is the centre, 2 leaves it, and 3 or an atom like it attacks. Protons on N, O, S and halogens are free to move, so the names are of the starting forms.", "total_charge": 0, "method": {"search": "A learned potential (OrbMol-v2), with a correction for the solvent that we fitted to DFT, searched at random for the complexes, intermediates and saddles, with protons passing directly or by way of the other molecules. It kept only paths on which the named etchant breaks the named bond, though a water may bind the centre too, and which leave the cluster's other bonds whole. So an attack by another of the molecules, on another bond or on a capping group may be faster. Most of that search ran on a quicker network that we taught to copy the potential, which then refined the lowest. All structures are closed shells, so no path by way of radicals, or of the solid's own electrons and holes, was searched.", "structures_and_vibrations": "B3LYP-D4 in PySCF, in a C-PCM continuum of water with SMD's radii (but at least 2 Å for metals), then converged the lowest candidates, followed each saddle downhill to both its ends by relaxations in short steps, and gave the vibrations, by differences of its forces. Its basis is def2-SVP on H to F, and def2-TZVP on heavier atoms without the main groups' f functions, with diffuse functions on N, chalcogens and halogens. Every structure, vibration and energy here is from DFT or beyond. ", "energies": "Final energies are single points by PySCF, in the def2-TZVPD basis with density fitting, in SMD's continuum of water at 25 °C, with SMD18's radii for Br and I and at least 2 Å for each metal. Elements past Kr have def2's scalar-relativistic core potentials, and there is no other relativity, no spin–orbit coupling and no counterpoise correction. The second continuum is C-PCM, with 1.2 times the van der Waals radii (1.32 Å for H, and at least 2.4 Å for metals) and no surface tensions. The values in a vacuum are on the same structures. There most ions with two or more negative charges don't bind their last electrons, which only the basis holds in. CCSD(T) is a composite estimate of its basis limit in a vacuum, with ωB97M-V's solvation energy added: Hartree–Fock in quadruple zeta, MP2's correlation extrapolated from triple and quadruple zeta (both by PySCF), and Psi4's DLPNO-CCSD(T) less its local MP2 in triple zeta, with its normal cut-offs, but for a tight one on pairs and looser ones on triples. The bases are jun-cc-pV(n+d)Z for H, B to F and Al to Cl, cc-pwCVnZ for the d block, and aug-cc-pwCVnZ less its highest diffuse shell for the heavier p block, with core potentials from Cu on. The d block's outer cores and the heavier p block's d shells are correlated, and other cores are frozen. On 14 small reactions of ours, the local approximation was 0.014 eV (0.6% of their mean size) from canonical CCSD(T) on average, and at most 0.04 eV (3%), and bound every complex a little too weakly.", "charges_and_bond_orders": "Charges, Wiberg's bond orders (both in intrinsic atomic orbitals) and frontier levels are ωB97M-V's in SMD. Atoms are numbered by their lines in that point's own structure, and angles are in degrees.", "free_energies": "A free energy adds to each method's energy the zero-point and thermal terms of a rigid rotor and harmonic oscillator, with Grimme's free-rotor entropy for soft modes, at 1 mol/L. Each state is the lowest arrangement that was found for it, with no symmetry number or entropy of conformers, so values are for one bond. Changes of conformer and of hydrogen bonds, the moves of protons away from an intermediate's centre or within the reactants' and products' complexes, and a metal's uptake of water are all taken to be fast.", "barriers_and_rates": "The barrier is the largest rise in free energy along the path, from the separate reactants, their complex, or any intermediate that is reached before that rise's top. B3LYP-D4, with estimated thermal terms, judges which minima off the path are so reached. But where such a minimum seemed deep enough to raise the barrier, and its way in lay within about 30 kJ/mol of that top, ωB97M-V at 25 °C settles it for all methods. Every method's barrier is along the path that is lowest by ωB97M-V, which needn't be its own lowest. Rates are Eyring's, with no tunnelling or recrossing. The continuum is that of pure water at 25 °C at every temperature, which is a rough stand-in for a hot or concentrated bath, and its own entropy is counted in the energy. Bringing molecules together costs a gas's entropy here, so a barrier from the separate reactants probably grows too fast with temperature, by roughly 15 kJ/mol in 100 K, and these rates give no reliable activation energy."}, "known_errors": "These calculations missed their check against measurements, in every method. On 31 measured rates of molecules in water, ωB97M-V's barriers are 13 kJ/mol (17%) off on average, which is over a hundredfold in rate. It orders 49 of 53 clearly different pairs of molecules' rates rightly, but its differences are about as far off as the measured ones are large. Against 19 etch rates of Si, Ge and their compounds, each taken as one site's barrier, it's 27 kJ/mol (30%) off, and orders only 16 of 21 clear pairs rightly, so it doesn't predict selectivities. Its 22 activation energies are 30 kJ/mol (51%) too low on average. No molecule tested an oxidation, fluoride's attack on Si, or any bond of Si or Ge but Si–O, and nothing tested HfO₂, ZrO₂, a low-k film or any III–V compound but AlN. For Si–O bonds, ωB97M-V's barriers are 13 kJ/mol (19%) too high on average for four methylsiloxanes with H₃O⁺ and OH⁻, but 30 (30%) too low against six etch rates of silica. Water's own path also runs in such a bath, so a barrier above water's doesn't mean that this etchant slows the step. In our own tests, three new searches in place of the one, with an earlier and less thorough way of following them up, moved 102 barriers by 4 kJ/mol (6%) on average, 13 of them by over 10, and by at most 26. Converging and vibrating the structures again in a triple-zeta basis on every atom moved 21 smaller cases' barriers by 1.2 kJ/mol (1.4%) on average, and by at most 4. The forces leave out the grid's response. Adding it, on a finer grid, moved 34 structures' free energies by 0.3 kJ/mol on average (0.4% of a typical barrier), and by at most 3.", "separate_reactants": {"about": "The zero of every level is the cluster alone at 1 mol/L, and the etchant together with its waters at 1 mol/L, each in the continuum. The etchant's waters are arranged as in a further search, for forms with fewer hydrogen bonds, whose softer vibrations lower the free energy. ", "cluster": {"centre": "Si6", "centre's_charge": 2.16, "centre's_neighbours": [{"atoms": "Si6–O5", "group": "O(Si), which leaves", "length_ang": 1.58, "bond_order": 0.79, "charge": -1.03, "hydrogen_bonds_accepted": 0}, {"atoms": "Si6–F7", "group": "F", "length_ang": 1.584, "bond_order": 0.66, "charge": -0.57, "hydrogen_bonds_accepted": 0, "angle_from_the_leaving_atom": 112}, {"atoms": "Si6–F8", "group": "F", "length_ang": 1.582, "bond_order": 0.67, "charge": -0.57, "hydrogen_bonds_accepted": 0, "angle_from_the_leaving_atom": 111}, {"atoms": "Si6–F9", "group": "F", "length_ang": 1.584, "bond_order": 0.66, "charge": -0.57, "hydrogen_bonds_accepted": 0, "angle_from_the_leaving_atom": 112}], "highest_filled_eV": -11.769, "lowest_empty_eV": 0.443, "imaginary_modes_counted_as_real_per_cm": ["36i"]}, "etchant_with_its_waters": {"molecules": "C₂H₄O₂ + 4 H₂O", "highest_filled_eV": -10.804, "imaginary_modes_counted_as_real_per_cm": ["11i"]}}, "mechanism": "associative: the centre takes a new group, and the bond breaks afterwards", "lowest_path_found": [{"point": "the reactants' complex", "molecules": "Si₂H₃O₄F₃ + C₂H₄O₂ + 4 H₂O", "free_energy_at_25_C_kJ_per_mol": {"ωB97M-V": 15.7, "PBE0-D3(BJ)": 13.4, "r²SCAN-D4": 8.6, "LC-ωPBE-D3(BJ)": 17.5, "ωB97M-V in C-PCM": 19.7}, "energy_without_thermal_terms_by_ωB97M-V_kJ_per_mol": -60.6, "centre": "Si6", "centre's_charge": 2.13, "centre's_neighbours": [{"atoms": "Si6–O5", "group": "O(Si), which leaves", "length_ang": 1.575, "bond_order": 0.8, "charge": -1.02, "hydrogen_bonds_accepted": 0}, {"atoms": "Si6–F7", "group": "F", "length_ang": 1.587, "bond_order": 0.66, "charge": -0.57, "hydrogen_bonds_accepted": 0, "angle_from_the_leaving_atom": 112}, {"atoms": "Si6–F8", "group": "F", "length_ang": 1.582, "bond_order": 0.66, "charge": -0.56, "hydrogen_bonds_accepted": 0, "angle_from_the_leaving_atom": 114}, {"atoms": "Si6–F9", "group": "F", "length_ang": 1.584, "bond_order": 0.66, "charge": -0.56, "hydrogen_bonds_accepted": 0, "angle_from_the_leaving_atom": 112}]}, {"point": "saddle 1", "what": "Between the two ends of its descents, Si6–O10 forms.", "unstable_mode_per_cm": "141i", "that_mode_mostly_changes": ["Si6–O10"], "free_energy_at_25_C_kJ_per_mol": {"ωB97M-V": 20.3, "PBE0-D3(BJ)": 21.4, "r²SCAN-D4": 15.9, "LC-ωPBE-D3(BJ)": 23.5, "ωB97M-V in C-PCM": 25.0}, "energy_without_thermal_terms_by_ωB97M-V_kJ_per_mol": -59.3, "centre": "Si6", "centre's_charge": 2.08, "centre's_neighbours": [{"atoms": "Si6–O5", "group": "O(Si), which leaves", "length_ang": 1.594, "bond_order": 0.76, "charge": -1.02, "hydrogen_bonds_accepted": 0}, {"atoms": "Si6–F7", "group": "F", "length_ang": 1.627, "bond_order": 0.6, "charge": -0.6, "hydrogen_bonds_accepted": 0, "angle_from_the_leaving_atom": 101}, {"atoms": "Si6–F8", "group": "F", "length_ang": 1.6, "bond_order": 0.64, "charge": -0.57, "hydrogen_bonds_accepted": 0, "angle_from_the_leaving_atom": 120}, {"atoms": "Si6–F9", "group": "F", "length_ang": 1.6, "bond_order": 0.64, "charge": -0.57, "hydrogen_bonds_accepted": 0, "angle_from_the_leaving_atom": 118}, {"atoms": "Si6–O10", "group": "OH₂", "length_ang": 2.261, "bond_order": 0.23, "charge": -0.7, "hydrogen_bonds_accepted": 1, "angle_from_the_leaving_atom": 84}]}, {"point": "intermediate 1", "what": "an adduct", "molecules": "Si₂H₅O₅F₃ + C₂H₄O₂ + 3 H₂O", "free_energy_at_25_C_kJ_per_mol": {"ωB97M-V": 9.4, "PBE0-D3(BJ)": 6.4, "r²SCAN-D4": 2.5, "LC-ωPBE-D3(BJ)": 9.4, "ωB97M-V in C-PCM": 14.0}, "energy_without_thermal_terms_by_ωB97M-V_kJ_per_mol": -74.7, "centre": "Si6", "centre's_charge": 2.05, "centre's_neighbours": [{"atoms": "Si6–O5", "group": "O(Si), which leaves", "length_ang": 1.628, "bond_order": 0.7, "charge": -1.03, "hydrogen_bonds_accepted": 0}, {"atoms": "Si6–F7", "group": "F", "length_ang": 1.63, "bond_order": 0.6, "charge": -0.6, "hydrogen_bonds_accepted": 0, "angle_from_the_leaving_atom": 117}, {"atoms": "Si6–F8", "group": "F", "length_ang": 1.668, "bond_order": 0.56, "charge": -0.63, "hydrogen_bonds_accepted": 0, "angle_from_the_leaving_atom": 95}, {"atoms": "Si6–F9", "group": "F", "length_ang": 1.629, "bond_order": 0.6, "charge": -0.6, "hydrogen_bonds_accepted": 0, "angle_from_the_leaving_atom": 117}, {"atoms": "Si6–O17", "group": "OH₂", "length_ang": 1.853, "bond_order": 0.44, "charge": -0.72, "hydrogen_bonds_accepted": 0, "angle_from_the_leaving_atom": 95}]}, {"point": "saddle 2", "what": "Between the two ends of its descents, Si6–O15 forms.", "unstable_mode_per_cm": "76i", "that_mode_mostly_changes": ["Si6–O15"], "free_energy_at_25_C_kJ_per_mol": {"ωB97M-V": 31.9, "PBE0-D3(BJ)": 38.7, "r²SCAN-D4": 26.3, "LC-ωPBE-D3(BJ)": 36.3, "ωB97M-V in C-PCM": 36.3}, "energy_without_thermal_terms_by_ωB97M-V_kJ_per_mol": -54.9, "centre": "Si6", "centre's_charge": 2.0, "centre's_neighbours": [{"atoms": "Si6–O5", "group": "O(Si), which leaves", "length_ang": 1.677, "bond_order": 0.65, "charge": -1.02, "hydrogen_bonds_accepted": 0}, {"atoms": "Si6–F7", "group": "F", "length_ang": 1.681, "bond_order": 0.52, "charge": -0.62, "hydrogen_bonds_accepted": 0, "angle_from_the_leaving_atom": 91}, {"atoms": "Si6–F8", "group": "F", "length_ang": 1.659, "bond_order": 0.55, "charge": -0.63, "hydrogen_bonds_accepted": 0, "angle_from_the_leaving_atom": 92}, {"atoms": "Si6–F9", "group": "F", "length_ang": 1.632, "bond_order": 0.59, "charge": -0.61, "hydrogen_bonds_accepted": 0, "angle_from_the_leaving_atom": 107}, {"atoms": "Si6–O15", "group": "OH₂", "length_ang": 2.686, "bond_order": 0.09, "charge": -0.71, "hydrogen_bonds_accepted": 1, "angle_from_the_leaving_atom": 79}, {"atoms": "Si6–O16", "group": "OH₂", "length_ang": 1.773, "bond_order": 0.52, "charge": -0.71, "hydrogen_bonds_accepted": 0, "angle_from_the_leaving_atom": 151}]}, {"point": "intermediate 2", "what": "an adduct", "molecules": "Si₂H₇O₆F₃ + C₂H₄O₂ + 2 H₂O", "free_energy_at_25_C_kJ_per_mol": {"ωB97M-V": 10.2, "PBE0-D3(BJ)": 17.9, "r²SCAN-D4": 5.6, "LC-ωPBE-D3(BJ)": 11.5, "ωB97M-V in C-PCM": 22.4}, "energy_without_thermal_terms_by_ωB97M-V_kJ_per_mol": -85.4, "centre": "Si6", "centre's_charge": 1.96, "centre's_neighbours": [{"atoms": "Si6–O5", "group": "O(Si), which leaves", "length_ang": 1.723, "bond_order": 0.56, "charge": -1.02, "hydrogen_bonds_accepted": 1}, {"atoms": "Si6–F7", "group": "F", "length_ang": 1.684, "bond_order": 0.52, "charge": -0.61, "hydrogen_bonds_accepted": 1, "angle_from_the_leaving_atom": 95}, {"atoms": "Si6–F8", "group": "F", "length_ang": 1.674, "bond_order": 0.54, "charge": -0.63, "hydrogen_bonds_accepted": 0, "angle_from_the_leaving_atom": 170}, {"atoms": "Si6–F9", "group": "F", "length_ang": 1.69, "bond_order": 0.52, "charge": -0.6, "hydrogen_bonds_accepted": 1, "angle_from_the_leaving_atom": 94}, {"atoms": "Si6–O15", "group": "OH₂", "length_ang": 1.879, "bond_order": 0.41, "charge": -0.69, "hydrogen_bonds_accepted": 0, "angle_from_the_leaving_atom": 87}, {"atoms": "Si6–O16", "group": "OH₂", "length_ang": 1.86, "bond_order": 0.42, "charge": -0.7, "hydrogen_bonds_accepted": 0, "angle_from_the_leaving_atom": 87}]}, {"point": "saddle 3", "what": "Between the two ends of its descents, H26 moves from O14 to O5 and H30 moves from O16 to O13.", "unstable_mode_per_cm": "577i", "that_mode_mostly_changes": ["O13–H30", "O16–H30", "O14–H26"], "free_energy_at_25_C_kJ_per_mol": {"ωB97M-V": 26.1, "PBE0-D3(BJ)": 24.0, "r²SCAN-D4": 8.5, "LC-ωPBE-D3(BJ)": 20.3, "ωB97M-V in C-PCM": 32.1}, "energy_without_thermal_terms_by_ωB97M-V_kJ_per_mol": -46.6, "note": "By ωB97M-V, with the thermal terms, it lies under a neighbouring minimum, and so is no barrier from that side.", "centre": "Si6", "centre's_charge": 1.97, "centre's_neighbours": [{"atoms": "Si6–O5", "group": "OH(Si), which leaves", "length_ang": 1.852, "bond_order": 0.43, "charge": -0.89, "hydrogen_bonds_accepted": 0}, {"atoms": "Si6–F7", "group": "F", "length_ang": 1.665, "bond_order": 0.55, "charge": -0.62, "hydrogen_bonds_accepted": 0, "angle_from_the_leaving_atom": 92}, {"atoms": "Si6–F8", "group": "F", "length_ang": 1.682, "bond_order": 0.53, "charge": -0.61, "hydrogen_bonds_accepted": 0, "angle_from_the_leaving_atom": 87}, {"atoms": "Si6–F9", "group": "F", "length_ang": 1.668, "bond_order": 0.54, "charge": -0.63, "hydrogen_bonds_accepted": 0, "angle_from_the_leaving_atom": 174}, {"atoms": "Si6–O15", "group": "OH₂", "length_ang": 1.845, "bond_order": 0.43, "charge": -0.7, "hydrogen_bonds_accepted": 0, "angle_from_the_leaving_atom": 86}, {"atoms": "Si6–O16", "group": "OH₂", "length_ang": 1.792, "bond_order": 0.49, "charge": -0.76, "hydrogen_bonds_accepted": 0, "angle_from_the_leaving_atom": 88}], "other_changing_bonds": [{"atoms": "O5–H26", "length_ang": 1.121, "bond_order": 0.49}, {"atoms": "O13–H30", "length_ang": 1.252, "bond_order": 0.38}, {"atoms": "O14–H26", "length_ang": 1.32, "bond_order": 0.32}, {"atoms": "O16–H30", "length_ang": 1.164, "bond_order": 0.45}], "other_imaginary_modes_counted_as_real_per_cm": ["20i"]}, {"point": "intermediate 3", "what": "an adduct", "molecules": "Si₂H₇O₆F₃ + C₂H₄O₂ + 2 H₂O", "free_energy_at_25_C_kJ_per_mol": {"ωB97M-V": 28.2, "PBE0-D3(BJ)": 32.1, "r²SCAN-D4": 21.0, "LC-ωPBE-D3(BJ)": 27.6, "ωB97M-V in C-PCM": 34.5}, "energy_without_thermal_terms_by_ωB97M-V_kJ_per_mol": -58.5, "centre": "Si6", "centre's_charge": 1.97, "centre's_neighbours": [{"atoms": "Si6–O5", "group": "OH(Si), which leaves", "length_ang": 1.96, "bond_order": 0.34, "charge": -0.85, "hydrogen_bonds_accepted": 0}, {"atoms": "Si6–F7", "group": "F", "length_ang": 1.669, "bond_order": 0.54, "charge": -0.63, "hydrogen_bonds_accepted": 0, "angle_from_the_leaving_atom": 88}, {"atoms": "Si6–F8", "group": "F", "length_ang": 1.68, "bond_order": 0.52, "charge": -0.62, "hydrogen_bonds_accepted": 0, "angle_from_the_leaving_atom": 84}, {"atoms": "Si6–F9", "group": "F", "length_ang": 1.666, "bond_order": 0.55, "charge": -0.63, "hydrogen_bonds_accepted": 0, "angle_from_the_leaving_atom": 176}, {"atoms": "Si6–O15", "group": "OH₂", "length_ang": 1.853, "bond_order": 0.43, "charge": -0.7, "hydrogen_bonds_accepted": 0, "angle_from_the_leaving_atom": 87}, {"atoms": "Si6–O16", "group": "OH", "length_ang": 1.726, "bond_order": 0.59, "charge": -0.87, "hydrogen_bonds_accepted": 1, "angle_from_the_leaving_atom": 87}], "imaginary_modes_counted_as_real_per_cm": ["4i"]}, {"point": "saddle 4", "what": "Between the two ends of its descents, Si6–O5 breaks.", "unstable_mode_per_cm": "46i", "that_mode_mostly_changes": ["O5–Si6"], "free_energy_at_25_C_kJ_per_mol": {"ωB97M-V": 40.1, "PBE0-D3(BJ)": 42.4, "r²SCAN-D4": 33.4, "LC-ωPBE-D3(BJ)": 42.6, "ωB97M-V in C-PCM": 46.6}, "energy_without_thermal_terms_by_ωB97M-V_kJ_per_mol": -44.2, "centre": "Si6", "centre's_charge": 2.03, "centre's_neighbours": [{"atoms": "Si6–O5", "group": "OH(Si), which leaves", "length_ang": 2.888, "bond_order": 0.05, "charge": -0.91, "hydrogen_bonds_accepted": 0}, {"atoms": "Si6–F7", "group": "F", "length_ang": 1.662, "bond_order": 0.56, "charge": -0.62, "hydrogen_bonds_accepted": 0, "angle_from_the_leaving_atom": 80}, {"atoms": "Si6–F8", "group": "F", "length_ang": 1.636, "bond_order": 0.58, "charge": -0.59, "hydrogen_bonds_accepted": 0, "angle_from_the_leaving_atom": 71}, {"atoms": "Si6–F9", "group": "F", "length_ang": 1.623, "bond_order": 0.6, "charge": -0.6, "hydrogen_bonds_accepted": 0, "angle_from_the_leaving_atom": 175}, {"atoms": "Si6–O15", "group": "OH₂", "length_ang": 1.837, "bond_order": 0.45, "charge": -0.71, "hydrogen_bonds_accepted": 0, "angle_from_the_leaving_atom": 93}, {"atoms": "Si6–O16", "group": "OH", "length_ang": 1.672, "bond_order": 0.68, "charge": -0.87, "hydrogen_bonds_accepted": 1, "angle_from_the_leaving_atom": 72}]}, {"point": "the products' complex", "molecules": "SiH₄O₄ + SiHOF₃ + C₂H₄O₂ + 3 H₂O", "free_energy_at_25_C_kJ_per_mol": {"ωB97M-V": 28.3, "PBE0-D3(BJ)": 27.1, "r²SCAN-D4": 20.6, "LC-ωPBE-D3(BJ)": 33.9, "ωB97M-V in C-PCM": 31.0}, "energy_without_thermal_terms_by_ωB97M-V_kJ_per_mol": -51.7, "centre": "Si6", "centre's_charge": 2.1, "centre's_neighbours": [{"atoms": "Si6–O5", "group": "OH(Si), which leaves", "length_ang": 2.77, "bond_order": 0.07, "charge": -0.92, "hydrogen_bonds_accepted": 0}, {"atoms": "Si6–F7", "group": "F", "length_ang": 1.59, "bond_order": 0.65, "charge": -0.57, "hydrogen_bonds_accepted": 0}, {"atoms": "Si6–F8", "group": "F", "length_ang": 1.593, "bond_order": 0.64, "charge": -0.57, "hydrogen_bonds_accepted": 0}, {"atoms": "Si6–F9", "group": "F", "length_ang": 1.601, "bond_order": 0.63, "charge": -0.58, "hydrogen_bonds_accepted": 0}, {"atoms": "Si6–O17", "group": "OH", "length_ang": 1.583, "bond_order": 0.86, "charge": -0.93, "hydrogen_bonds_accepted": 0}]}], "barrier": {"at_25_C_kJ_per_mol": {"ωB97M-V": 40.1, "PBE0-D3(BJ)": 42.4, "r²SCAN-D4": 33.4, "LC-ωPBE-D3(BJ)": 42.6, "ωB97M-V in C-PCM": 46.6}, "range_over_the_methods_kJ_per_mol": 13.2, "that_range_as_percent_of_ωB97M-V's_barrier": 33, "by_ωB97M-V_it_runs": "from the separate reactants to saddle 4", "its_parts_by_ωB97M-V_kJ_per_mol": {"energy_in_a_vacuum": -9.0, "the_continuum": -35.3, "zero_point_energy": 16.3, "thermal_enthalpy": -8.8, "minus_T_times_entropy": 76.8}, "the_same_rise_by_the_structures'_B3LYP-D4_kJ_per_mol": 37.9}, "rates": [{"celsius": 25, "barrier_by_ωB97M-V_kJ_per_mol": 40.1, "log10_of_the_rate_per_second_with_1_mol_per_L_of_etchant": {"ωB97M-V": 5.8, "PBE0-D3(BJ)": 5.4, "r²SCAN-D4": 6.9, "LC-ωPBE-D3(BJ)": 5.3, "ωB97M-V in C-PCM": 4.6}, "log10_of_the_dilute_rate_constant_from_the_separate_reactants_by_ωB97M-V_L_per_mol_s": 5.8}, {"celsius": 80, "barrier_by_ωB97M-V_kJ_per_mol": 53.9, "log10_of_the_rate_per_second_with_1_mol_per_L_of_etchant": {"ωB97M-V": 4.9, "PBE0-D3(BJ)": 4.6, "r²SCAN-D4": 5.9, "LC-ωPBE-D3(BJ)": 4.5, "ωB97M-V in C-PCM": 3.9}}], "another_path": {"mechanism": "associative: the centre takes a new group, and the bond breaks afterwards", "points": ["the reactants' complex", "saddle 1", "intermediate 1", {"point": "saddle 5", "what": "Between the two ends of its descents, H21 moves from O17 to O10.", "unstable_mode_per_cm": "491i", "that_mode_mostly_changes": ["O10–H21", "O17–H21"], "free_energy_at_25_C_kJ_per_mol": {"ωB97M-V": 11.9, "PBE0-D3(BJ)": 8.5, "r²SCAN-D4": 0.4, "LC-ωPBE-D3(BJ)": 9.0, "ωB97M-V in C-PCM": 25.5}, "energy_without_thermal_terms_by_ωB97M-V_kJ_per_mol": -68.6, "note": "By ωB97M-V, with the thermal terms, it lies under a neighbouring minimum, and so is no barrier from that side.", "centre": "Si6", "centre's_charge": 2.02, "centre's_neighbours": [{"atoms": "Si6–O5", "group": "O(Si), which leaves", "length_ang": 1.655, "bond_order": 0.67, "charge": -1.02, "hydrogen_bonds_accepted": 0}, {"atoms": "Si6–F7", "group": "F", "length_ang": 1.682, "bond_order": 0.52, "charge": -0.65, "hydrogen_bonds_accepted": 0, "angle_from_the_leaving_atom": 92}, {"atoms": "Si6–F8", "group": "F", "length_ang": 1.635, "bond_order": 0.6, "charge": -0.6, "hydrogen_bonds_accepted": 0, "angle_from_the_leaving_atom": 118}, {"atoms": "Si6–F9", "group": "F", "length_ang": 1.711, "bond_order": 0.49, "charge": -0.64, "hydrogen_bonds_accepted": 1, "angle_from_the_leaving_atom": 93}, {"atoms": "Si6–O17", "group": "OH₂", "length_ang": 1.695, "bond_order": 0.62, "charge": -0.79, "hydrogen_bonds_accepted": 0, "angle_from_the_leaving_atom": 121}], "other_changing_bonds": [{"atoms": "O10–H21", "length_ang": 1.206, "bond_order": 0.42}, {"atoms": "O17–H21", "length_ang": 1.205, "bond_order": 0.41}]}, {"point": "intermediate 4", "what": "an adduct", "molecules": "Si₂H₄O₅F₃⁻ + C₂H₄O₂ + H₃O⁺ + 2 H₂O", "free_energy_at_25_C_kJ_per_mol": {"ωB97M-V": 17.2, "PBE0-D3(BJ)": 11.7, "r²SCAN-D4": 5.4, "LC-ωPBE-D3(BJ)": 15.4, "ωB97M-V in C-PCM": 27.7}, "energy_without_thermal_terms_by_ωB97M-V_kJ_per_mol": -74.7, "centre": "Si6", "centre's_charge": 2.01, "centre's_neighbours": [{"atoms": "Si6–O5", "group": "O(Si), which leaves", "length_ang": 1.658, "bond_order": 0.66, "charge": -1.02, "hydrogen_bonds_accepted": 0}, {"atoms": "Si6–F7", "group": "F", "length_ang": 1.718, "bond_order": 0.48, "charge": -0.62, "hydrogen_bonds_accepted": 1, "angle_from_the_leaving_atom": 91}, {"atoms": "Si6–F8", "group": "F", "length_ang": 1.638, "bond_order": 0.6, "charge": -0.6, "hydrogen_bonds_accepted": 0, "angle_from_the_leaving_atom": 117}, {"atoms": "Si6–F9", "group": "F", "length_ang": 1.702, "bond_order": 0.51, "charge": -0.65, "hydrogen_bonds_accepted": 0, "angle_from_the_leaving_atom": 93}, {"atoms": "Si6–O17", "group": "OH", "length_ang": 1.675, "bond_order": 0.69, "charge": -0.88, "hydrogen_bonds_accepted": 1, "angle_from_the_leaving_atom": 121}]}, {"point": "saddle 6", "what": "Between the two ends of its descents, Si6–O5 breaks and H30 moves from O16 to O5.", "unstable_mode_per_cm": "602i", "that_mode_mostly_changes": ["O16–H30", "O5–H30"], "free_energy_at_25_C_kJ_per_mol": {"ωB97M-V": 43.3, "PBE0-D3(BJ)": 37.8, "r²SCAN-D4": 30.1, "LC-ωPBE-D3(BJ)": 41.8, "ωB97M-V in C-PCM": 47.5}, "energy_without_thermal_terms_by_ωB97M-V_kJ_per_mol": -32.1, "centre": "Si6", "centre's_charge": 2.02, "centre's_neighbours": [{"atoms": "Si6–O5", "group": "OH(Si), which leaves", "length_ang": 1.895, "bond_order": 0.41, "charge": -0.92, "hydrogen_bonds_accepted": 0}, {"atoms": "Si6–F7", "group": "F", "length_ang": 1.628, "bond_order": 0.6, "charge": -0.6, "hydrogen_bonds_accepted": 0, "angle_from_the_leaving_atom": 85}, {"atoms": "Si6–F8", "group": "F", "length_ang": 1.628, "bond_order": 0.6, "charge": -0.6, "hydrogen_bonds_accepted": 0, "angle_from_the_leaving_atom": 87}, {"atoms": "Si6–F9", "group": "F", "length_ang": 1.669, "bond_order": 0.55, "charge": -0.64, "hydrogen_bonds_accepted": 0, "angle_from_the_leaving_atom": 175}, {"atoms": "Si6–O17", "group": "OH", "length_ang": 1.637, "bond_order": 0.77, "charge": -0.92, "hydrogen_bonds_accepted": 0, "angle_from_the_leaving_atom": 93}], "other_changing_bonds": [{"atoms": "O5–H30", "length_ang": 1.199, "bond_order": 0.42}, {"atoms": "O16–H30", "length_ang": 1.227, "bond_order": 0.4}], "other_imaginary_modes_counted_as_real_per_cm": ["21i"]}, "the products' complex"], "barrier_at_25_C_kJ_per_mol": {"ωB97M-V": 43.3, "PBE0-D3(BJ)": 37.8, "r²SCAN-D4": 30.1, "LC-ωPBE-D3(BJ)": 41.8, "ωB97M-V in C-PCM": 47.5}}, "net_reaction": {"about": "That bond's reaction with the neutral reagent, between separate molecules in the continuum with no explicit water, each at 1 mol/L but for water, which is pure. Against eight measured equilibria, ωB97M-V's net reactions are 28 kJ/mol (109%) too favourable for the four in which HF replaces a borate's OH, and 6 (47%) off on average for the rest.", "smiles": "O + O[Si](O)(O)O[Si](F)(F)F >> O[Si](F)(F)F + O[Si](O)(O)O", "free_energy_at_25_C_kJ_per_mol": {"ωB97M-V": -0.7, "PBE0-D3(BJ)": -0.2, "r²SCAN-D4": -0.9, "LC-ωPBE-D3(BJ)": 1.0, "CCSD(T)": 1.4, "ωB97M-V in C-PCM": 0.6}, "energy_without_thermal_terms_by_ωB97M-V_kJ_per_mol": 16.5}, "other_saddles_or_held_points": {"about": "These are the structures' own B3LYP-D4 energies, with no thermal terms, above the reactants' complex. None is on the paths above.", "list": [{"between": ["intermediate 4", "an adduct"], "is_a_saddle": true, "energy_kJ_per_mol": 17.9, "changing_bonds_ang": ["O–H 1.21", "O–H 1.21"]}, {"between": ["the reactants' complex", "intermediate 4"], "is_a_saddle": true, "energy_kJ_per_mol": 23.0, "changing_bonds_ang": ["Si–O 2.24", "O–H 1.54", "O–H 1.03"]}]}, "starts_in_the_search": 8809, "series": ["Si–OSi(OH)₃, with OH or F on the centre, in which what changes is the number of F groups on the centre", "SiF–OSi(OH)₃, with F or OSi(OH)₃ on the centre, in which what changes is the number of OSi(OH)₃ groups on the centre", "SiF₃ bound to another Si through O, in which what changes is the group that leaves", "SiF₃ bound to a glass's dopant through O, in which what changes is the group that leaves", "MF₃–OM(OH)₃, in which what changes is the element M", "MF₃–OSi(OH)₃, in which what changes is the element M", "SiF₃–OSi(OH)₃ with each etchant"], "structures_ang": {"the separate cluster": ["O -0.281 1.280 1.276", "Si -0.908 -0.029 0.536", "O -2.305 0.234 -0.246", "O -1.263 -1.268 1.523", "O 0.275 -0.456 -0.522", "Si 1.671 -0.263 -1.237", "F 1.926 1.240 -1.670", "F 1.758 -1.148 -2.545", "F 2.882 -0.685 -0.307", "H -0.795 1.749 1.951", "H -2.367 0.950 -0.896", "H -0.592 -1.604 2.136"], "the reactants' complex": ["O 2.830 -1.254 -0.633", "Si 1.450 -1.147 0.249", "O 1.795 -1.510 1.783", "O 0.348 -2.113 -0.428", "O 0.895 0.406 0.138", "Si 0.933 1.941 -0.212", "F 2.398 2.428 -0.578", "F 0.020 2.336 -1.443", "F 0.457 2.829 1.010", "O -0.218 -1.691 3.509", "C -2.127 1.341 2.593", "C -2.100 0.368 1.452", "O -2.139 0.921 0.254", "O -2.012 -0.850 1.606", "O -0.240 0.200 -3.686", "O -1.636 -0.819 -1.661", "O 2.440 0.016 -3.127", "H 3.676 -0.997 -0.234", "H 1.058 -1.598 2.455", "H -0.431 -1.701 -0.891", "H -0.980 -1.439 2.938", "H -0.393 -2.606 3.781", "H -2.546 2.308 2.291", "H -2.688 0.914 3.434", "H -1.087 1.497 2.923", "H -2.014 0.231 -0.473", "H 0.723 0.150 -3.459", "H -1.161 -0.421 -2.448", "H -2.376 -1.336 -2.014", "H -0.426 1.149 -3.763", "H 2.676 -0.434 -2.288", "H 2.872 0.882 -3.078"], "saddle 1": ["O -1.010 3.097 -2.893", "Si -0.288 1.761 -2.294", "O 1.032 2.161 -1.433", "O 0.026 0.872 -3.616", "O -1.307 0.953 -1.294", "Si -2.095 -0.244 -0.596", "F -3.628 0.295 -0.678", "F -2.328 -1.622 -1.374", "F -2.009 -0.367 0.997", "O -0.051 -1.195 -0.420", "C 0.204 2.660 2.006", "C 0.737 1.264 1.918", "O 0.563 0.527 2.984", "O 1.275 0.820 0.892", "O 1.401 -1.917 2.861", "O -0.185 -3.404 1.133", "O 0.932 -1.579 -2.981", "H -1.191 3.837 -2.295", "H 1.175 1.714 -0.560", "H 0.402 -0.038 -3.467", "H -0.101 -2.038 0.099", "H 0.549 -0.608 0.094", "H -0.795 2.660 1.537", "H 0.843 3.345 1.434", "H 0.104 2.990 3.048", "H 0.910 -0.429 2.865", "H 2.307 -1.977 2.519", "H 0.861 -2.485 2.264", "H 0.172 -4.238 0.789", "H -1.072 -3.621 1.465", "H 0.667 -1.554 -2.032", "H 1.900 -1.644 -2.973"], "intermediate 1": ["O 1.450 1.808 2.959", "Si 0.674 1.299 1.614", "O 1.437 2.084 0.417", "O 0.826 -0.322 1.398", "O -0.906 1.651 1.708", "Si -2.408 1.915 1.136", "F -3.504 0.727 1.342", "F -2.965 2.685 2.506", "F -2.630 3.270 0.258", "O -1.693 -1.423 -0.640", "C 2.835 -2.093 -2.657", "C 1.865 -1.504 -1.679", "O 2.317 -1.449 -0.444", "O 0.743 -1.098 -1.995", "O 0.090 1.624 -1.902", "O -1.212 -1.932 2.053", "O -2.093 1.095 -0.496", "H 1.201 1.432 3.816", "H 1.050 2.008 -0.489", "H 1.671 -1.014 0.196", "H -0.801 -1.396 -1.050", "H -1.547 -1.729 0.283", "H 3.157 -3.085 -2.305", "H 3.731 -1.454 -2.701", "H 2.381 -2.171 -3.652", "H 0.092 -0.921 1.698", "H 0.344 0.701 -2.116", "H 0.139 2.128 -2.729", "H -1.006 -2.802 2.430", "H -1.886 -1.547 2.636", "H -1.992 0.071 -0.518", "H -1.359 1.443 -1.077"], "saddle 2": ["O 1.587 -4.212 -1.652", "Si 1.875 -2.874 -0.758", "O 2.406 -1.629 -1.705", "O 3.041 -3.400 0.264", "O 0.529 -2.371 -0.015", "Si 0.185 -1.285 1.215", "F 1.764 -0.707 1.175", "F -1.445 -1.554 1.067", "F 0.360 -2.099 2.619", "O 1.322 2.257 1.065", "C -4.350 2.606 0.457", "C -3.070 1.827 0.467", "O -2.574 1.373 1.504", "O -2.529 1.667 -0.718", "O -0.414 0.172 -0.960", "O -0.228 0.347 1.775", "O 2.113 1.110 -1.318", "H 0.916 -4.172 -2.349", "H 3.152 -1.809 -2.299", "H 3.373 -2.771 0.922", "H 1.731 1.910 0.237", "H 2.061 2.417 1.673", "H -5.096 2.063 -0.145", "H -4.183 3.580 -0.029", "H -4.724 2.749 1.477", "H -1.684 1.101 -0.723", "H -0.573 -0.472 -1.666", "H 0.422 0.635 -1.209", "H -1.174 0.693 1.629", "H 0.428 1.107 1.552", "H 2.410 1.575 -2.114", "H 2.370 0.166 -1.436"], "intermediate 2": ["O 1.412 -2.544 0.391", "Si 2.002 -1.034 0.213", "O 2.644 -0.937 -1.291", "O 3.224 -0.745 1.261", "O 0.809 0.066 0.414", "Si 0.410 1.269 1.582", "F 2.011 1.590 1.995", "F -0.141 2.543 2.518", "F 0.236 0.168 2.851", "O -0.429 -2.453 2.401", "C -1.305 0.613 -3.927", "C -0.674 0.825 -2.588", "O -0.212 1.907 -2.217", "O -0.650 -0.252 -1.826", "O 0.553 2.524 0.190", "O -1.364 1.013 1.086", "O -2.247 -1.339 0.697", "H 0.769 -2.668 1.130", "H 2.110 -1.227 -2.046", "H 3.169 0.117 1.712", "H -0.200 -1.596 2.814", "H -0.554 -3.087 3.124", "H -2.333 0.244 -3.789", "H -0.747 -0.165 -4.471", "H -1.311 1.546 -4.502", "H -0.184 -0.079 -0.958", "H 0.269 2.252 -0.745", "H 0.179 3.401 0.375", "H -1.720 0.056 0.916", "H -2.017 1.494 1.622", "H -1.678 -1.897 1.280", "H -2.030 -1.606 -0.211"], "saddle 3": ["O -2.399 -0.158 2.825", "Si -1.257 0.529 1.897", "O -1.798 1.809 1.018", "O -0.066 0.932 2.908", "O -0.704 -0.518 0.717", "Si -1.592 -1.903 -0.133", "F -1.633 -2.800 1.269", "F -3.027 -1.107 0.235", "F -2.384 -3.050 -1.048", "O -1.373 1.626 -1.670", "C 3.361 0.420 -1.534", "C 2.132 -0.299 -1.062", "O 1.813 -1.401 -1.605", "O 1.462 0.221 -0.115", "O -1.393 -0.905 -1.672", "O 0.007 -2.601 -0.539", "O 2.076 2.083 1.806", "H -3.135 -0.586 2.359", "H -2.065 2.626 1.466", "H 0.726 1.431 2.560", "H -0.481 1.947 -1.879", "H -1.518 1.854 -0.722", "H 3.754 -0.022 -2.457", "H 3.135 1.486 -1.680", "H 4.125 0.350 -0.742", "H 0.305 -0.253 0.309", "H -1.382 0.133 -1.674", "H -1.906 -1.216 -2.436", "H 0.393 -3.145 0.167", "H 0.860 -2.007 -1.063", "H 2.026 1.530 0.993", "H 1.936 2.994 1.504"], "intermediate 3": ["O -2.426 -0.083 2.825", "Si -1.272 0.600 1.912", "O -1.808 1.859 1.003", "O -0.098 1.028 2.933", "O -0.703 -0.480 0.769", "Si -1.622 -1.951 -0.144", "F -1.671 -2.759 1.316", "F -3.005 -1.066 0.208", "F -2.477 -3.126 -0.960", "O -1.986 1.558 -1.692", "C 3.555 0.347 -1.509", "C 2.318 -0.311 -0.988", "O 1.996 -1.433 -1.573", "O 1.640 0.175 -0.068", "O -1.503 -0.936 -1.689", "O -0.062 -2.561 -0.561", "O 2.078 2.108 1.837", "H -3.152 -0.522 2.353", "H -2.131 2.666 1.434", "H 0.708 1.501 2.579", "H -1.280 2.052 -2.138", "H -1.921 1.805 -0.738", "H 3.430 0.548 -2.585", "H 3.756 1.280 -0.971", "H 4.406 -0.344 -1.401", "H 0.240 -0.309 0.422", "H -1.686 0.082 -1.695", "H -0.755 -1.117 -2.281", "H 0.238 -3.278 0.016", "H 1.161 -1.866 -1.155", "H 2.080 1.526 1.044", "H 1.954 3.007 1.496"], "saddle 4": ["O -2.535 0.429 2.656", "Si -1.104 0.837 1.982", "O -1.286 1.916 0.736", "O -0.246 1.519 3.186", "O -0.428 -0.486 1.331", "Si -1.812 -2.344 -0.393", "F -1.870 -3.181 1.042", "F -2.875 -1.237 0.173", "F -2.656 -3.438 -1.244", "O -2.092 1.227 -1.741", "C 3.368 0.602 -1.583", "C 2.290 -0.184 -0.905", "O 1.674 -1.047 -1.684", "O 1.994 -0.047 0.286", "O -1.695 -1.235 -1.853", "O -0.170 -2.597 -0.586", "O 2.280 1.912 2.257", "H -3.121 -0.118 2.108", "H -1.562 2.821 0.951", "H 0.692 1.743 2.943", "H -1.541 1.690 -2.391", "H -1.779 1.534 -0.851", "H 2.951 1.109 -2.466", "H 3.803 1.334 -0.893", "H 4.147 -0.091 -1.940", "H 0.465 -0.413 0.911", "H -1.856 -0.194 -1.802", "H -0.991 -1.409 -2.500", "H 0.234 -3.154 0.098", "H 0.977 -1.585 -1.196", "H 2.324 1.294 1.494", "H 2.419 2.793 1.877"], "the products' complex": ["O 0.733 1.206 0.447", "Si 0.298 0.334 1.782", "O 1.139 -1.063 1.782", "O 0.752 1.122 3.139", "O -1.313 0.111 1.794", "Si -3.117 2.209 1.655", "F -3.713 1.173 2.703", "F -1.744 2.800 2.206", "F -4.125 3.446 1.792", "O -1.197 0.971 -1.389", "C 4.019 -1.135 -2.213", "C 2.934 -0.764 -1.251", "O 2.177 -1.591 -0.731", "O 2.836 0.528 -1.017", "O -0.537 -1.640 -1.584", "O -2.310 -1.961 0.483", "O -3.158 1.764 0.136", "H 0.048 1.255 -0.274", "H 1.512 -1.335 0.912", "H 0.245 1.905 3.400", "H -1.027 0.013 -1.589", "H 2.056 0.752 -0.418", "H 3.696 -0.841 -3.226", "H 4.202 -2.215 -2.189", "H 4.939 -0.578 -1.985", "H -2.176 -2.797 0.954", "H 0.402 -1.679 -1.307", "H -0.592 -2.148 -2.408", "H -1.690 -1.989 -0.283", "H -1.705 -0.684 1.329", "H -1.177 1.444 -2.235", "H -2.405 1.389 -0.415"], "saddle 5": ["O -0.129 2.609 -0.705", "Si -1.575 2.379 0.076", "O -2.265 3.770 0.570", "O -2.546 1.645 -1.004", "O -1.326 1.489 1.404", "Si -0.095 0.824 2.289", "F -1.078 -0.424 2.842", "F 0.101 1.347 3.825", "F 1.018 2.020 1.779", "O 0.357 -2.679 1.362", "C 0.930 -1.860 -2.204", "C 0.191 -0.593 -1.915", "O -1.000 -0.552 -1.606", "O 0.937 0.498 -1.981", "O 2.974 0.157 0.068", "O -1.837 -2.668 -0.037", "O 0.923 -0.349 1.611", "H 0.625 2.758 -0.104", "H -2.566 4.413 -0.090", "H -2.140 0.832 -1.382", "H 0.646 -1.516 1.493", "H 0.456 1.303 -1.627", "H 1.493 -2.132 -1.295", "H 1.655 -1.711 -3.015", "H 0.228 -2.667 -2.443", "H -2.589 -2.380 0.504", "H -1.665 -1.927 -0.661", "H 3.487 0.946 0.303", "H -0.505 -2.719 0.824", "H 2.527 0.383 -0.770", "H 1.040 -3.112 0.823", "H 1.728 -0.087 1.063"], "intermediate 4": ["O -0.159 2.203 -1.679", "Si -1.073 1.849 -0.349", "O -2.214 2.965 -0.030", "O -1.783 0.426 -0.757", "O -0.197 1.733 0.993", "Si 1.239 1.254 1.669", "F 0.419 0.708 3.077", "F 2.006 2.354 2.611", "F 2.153 1.796 0.340", "O 0.039 -2.304 0.774", "C 2.009 -2.005 -2.940", "C 1.024 -0.969 -2.501", "O 0.000 -1.236 -1.865", "O 1.354 0.265 -2.824", "O -2.161 0.047 3.308", "O -2.260 -1.326 1.170", "O 1.811 -0.307 1.466", "H 0.458 2.952 -1.634", "H -2.885 3.160 -0.700", "H -1.187 -0.199 -1.255", "H 0.676 -1.633 1.123", "H 0.729 0.943 -2.439", "H 2.875 -1.961 -2.258", "H 2.373 -1.787 -3.954", "H 1.562 -3.005 -2.890", "H -1.323 -1.780 1.073", "H -2.258 -0.806 2.066", "H -1.217 0.330 3.307", "H -2.249 -0.630 0.447", "H -2.282 -0.466 4.122", "H 0.089 -2.181 -0.197", "H 2.434 -0.390 0.728"], "saddle 6": ["O 1.408 -1.959 0.131", "Si 0.437 -0.699 0.521", "O 0.811 0.023 1.927", "O 0.451 0.460 -0.626", "O -1.045 -1.403 0.698", "Si -2.658 -0.734 1.433", "F -3.087 -2.300 1.553", "F -2.923 -0.036 -0.014", "F -4.151 -0.243 1.995", "O 0.031 -0.381 -3.086", "C 1.779 4.820 1.056", "C 1.457 3.364 0.918", "O 1.600 2.551 1.833", "O 0.999 3.029 -0.273", "O 0.493 -3.038 -2.361", "O -1.460 -3.398 -0.620", "O -1.871 0.057 2.630", "H 2.365 -1.810 0.077", "H 1.130 0.972 1.896", "H 0.307 0.201 -1.589", "H 0.211 -1.346 -3.012", "H 0.795 2.048 -0.355", "H 2.479 5.121 0.262", "H 2.209 5.028 2.042", "H 0.856 5.405 0.919", "H -0.813 -3.385 -1.385", "H 0.894 -3.747 -2.888", "H 1.119 -2.846 -1.634", "H -2.352 -3.369 -1.005", "H -1.258 -2.390 0.051", "H 0.677 -0.048 -3.728", "H -0.892 0.054 2.632"]}, "run_times": ["search by a learned potential (OrbMol-v2) plus a model of solvation (32 atoms): 706 s on 32 vCPUs (AMD EPYC).", "convergence of saddles, with the descents to their ends, by B3LYP-D4 in C-PCM water, in PySCF, 9 runs (32 atoms): 648 to 1,304 s each on 16 vCPUs (AMD EPYC, Intel Xeon).", "relaxation of the lowest candidates by B3LYP-D4 in C-PCM water, in PySCF, 7 runs (32 atoms): 190 to 1,182 s each on 16 vCPUs (AMD EPYC).", "vibrations by B3LYP-D4 in C-PCM water, in PySCF, 12 runs (32 atoms): 975 to 1,374 s each on 32 vCPUs (AMD EPYC, Intel Xeon).", "def2-TZVPD single points in PySCF, in four functionals in SMD water, and in ωB97M-V also in C-PCM and a vacuum, 12 runs (32 atoms): 871 to 1,559 s each on 8 vCPUs (AMD EPYC, Intel Xeon).", "search by a learned potential (OrbMol-v2) plus a model of solvation, 2 runs (12 to 20 atoms): 83 to 767 s each on 16 vCPUs (AMD EPYC, Intel Xeon).", "relaxation of the lowest candidates by B3LYP-D4 in C-PCM water, in PySCF, 5 runs (3 to 20 atoms): 16 to 435 s each on 4 vCPUs (AMD EPYC, Intel Xeon).", "vibrations by B3LYP-D4 in C-PCM water, in PySCF, 2 runs (12 to 20 atoms): 113 to 231 s each on 16 vCPUs (AMD EPYC).", "search by a learned potential (OrbMol-v2) plus a model of solvation, 3 runs (3 to 9 atoms): 10 to 208 s each on 4 vCPUs (AMD EPYC).", "vibrations by B3LYP-D4 in C-PCM water, in PySCF, 3 runs (3 to 9 atoms): 7 to 62 s each on 4 vCPUs (AMD EPYC).", "def2-TZVPD single points in PySCF, in four functionals in SMD water, and in ωB97M-V also in C-PCM and a vacuum, 5 runs (3 to 20 atoms): 18 to 510 s each on 4 vCPUs (AMD EPYC, Intel Xeon)."]}